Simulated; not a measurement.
{"formula": "Ba2LaGaSe5", "space_group": "Cmc2_1", "property": "spin–orbit splittings at the band edges", "method": {"name": "r²SCAN with spin–orbit coupling", "program": "dft", "known_error": "In our tests on 11 semiconductors with no atom heavier than tellurium, r²SCAN's split-off energies were typically 5% under the measured ones (in Carrier and Wei, arXiv:cond-mat/0403409), while its gaps are usually too narrow, and its spin splittings have had only one test against measurement (Sakano et al., arXiv:1205.3005)."}, "notes": ["The bands, and so the gap, were made self-consistent with spin–orbit coupling, with no atom moved.", "The remaining notes are on the crystal's structure and ground state.", "The gap in r²SCAN+rVV10 is typically 20 to 30% too narrow, by our tests."], "caution": "The crystal's structure or ground state is in some doubt; see the notes after the results.", "structure": {"cell": {"a": 4.285, "b": 18.932, "c": 13.464}, "sites": [["Ba", "4a", 0, 0.1187, 0], ["Ba", "4a", 0, 0.1244, 0.3495], ["La", "4a", 0, 0.1984, 0.6552], ["Ga", "4a", 0, 0.4457, 0.2691], ["Se", "4a", 0, 0.0321, 0.6712], ["Se", "4a", 0, 0.2987, 0.006], ["Se", "4a", 0, 0.3202, 0.3157], ["Se", "4a", 0, 0.3504, 0.6738], ["Se", "4a", 0, 0.4957, 0.9228]], "relaxed_in": "r²SCAN+rVV10", "starting_structure": "a calculated one from the Alexandria database"}, "values": {"r²SCAN_gap_without_the_coupling_eV": 1.28, "r²SCAN_gap_with_the_coupling_eV": 1.19, "valence_top_at": "Γ", "conduction_bottom_at": "Γ", "valence_spin_splitting_meV": 0, "valence_spin_splitting_coefficient_α_eV_Å": 0.1, "conduction_spin_splitting_meV": 0, "conduction_spin_splitting_coefficient_α_eV_Å": 0.08}, "ground_state": {"method": "r²SCAN+rVV10", "program": "dft", "energy_above_hull_meV_per_atom": 28, "magnetic_order": "none"}, "notes_on_the_results": {"notes": ["Without the coupling, neither edge is a threefold level that lies clear of the other bands, so no split-off energy is given.", "Spins at the valence edge: the band's two branches lie within 1 meV of each other. Near Γ they part by 2αk, with a linear coefficient α of 0.10 eV Å along [0 1 0], under 0.05 along [1 0 0], and next to nothing at right angles to both. The spins keep mostly to one axis, along [1 0 0]. Their component along it makes up 93% of their squared length, with each direction of k weighted by its splitting squared. Rashba's pattern makes up 24% of the spins' squared length, with the same weights.", "Spins at the conduction edge: the band's two branches lie within 1 meV of each other. Near Γ they part by 2αk, with a linear coefficient α of 0.08 eV Å along [1 0 0] and next to nothing across it. The spins keep mostly to one axis, along [0 1 0]. Their component along it makes up 96% of their squared length, with each direction of k weighted by its splitting squared. Rashba's pattern makes up 69% of the spins' squared length, with the same weights.", "The remaining notes are on the crystal's structure and ground state.", "The crystal lies 28 meV per atom above another structure of this formula, one from OQMD in space group Pnma."]}, "run_times": {"this_property": ["r²SCAN single point, 2 runs (18 atoms): 21 s (20 k-points) and 53 s (80 k-points) on 4 vCPUs (AMD EPYC).", "r²SCAN single point with band energies (18 atoms, 20 k-points, bands at 54 k-points): 26 s on 16 vCPUs (AMD EPYC).", "r²SCAN single point with band energies (18 atoms, 20 k-points, bands at 5 k-points): 20 s on 4 vCPUs (AMD EPYC).", "r²SCAN+SOC single point with band energies (18 atoms, 20 k-points, with a search for the band edges over many further k-points): 2.7 min on 16 vCPUs (AMD EPYC).", "Together these used 56 vCPU-minutes."]}}